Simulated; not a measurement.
{"material": "amorphous Lu₀.₉Si₀.₁O₁.₅₅ on Ge", "family": "amorphous insulators on silicon, germanium and other cubic channels", "design": {"channel": "Ge", "host": "Lu", "guest": "Si", "share": 0.1, "nitrogen": 0}, "what": "one periodic stack of amorphous Lu₀.₉Si₀.₁O₁.₅₅ and Ge(001), with two interfaces", "formula": "Lu44Ge88O92Si5", "method": "A stack is periodic, with two abrupt interfaces on Ge(001), and has no native oxide, interlayer, hydrogen or fixed charge. The insulator has just enough extra anions to take the electrons of the faces' cut bonds. The insulator was melted and quenched between the faces by the learned potential PET-MAD, with every mass set to 25 u, under restraints that keep the channel whole, its back bonds free of anions, the anions apart and the film unpolarised. Then r²SCAN relaxed it for up to about eight steps at one k-point, with the channel's inner planes held, and lined up the two sides by the potentials at their atoms. The insulator's edges are medians over 6 cells of the glass alone, which PET-MAD quenched and r²SCAN relaxed. They are from PBE0 with 1/ε∞ of exact exchange, in one snapshot of PET-MAD's zero-point and 300 K vibrations. The channel's edges are HSE06's at r²SCAN's lattice, with the valence edge raised as spin–orbit coupling raises r²SCAN's. The code is our DFT code, but for the channel's lattice and spin–orbit shift and the glass's ε∞, which are VASP's.", "check_against_measurements": {"summary": "This method failed its check, against internal photoemission from one group on 12 channels and photoemission from seven groups on silicon. Between channels, a change in the insulator's conduction edge over the channel's valence edge was 0.68 eV off (root mean square), where 0.5 was allowed and predicting no change gives 0.70. A change of insulator was 0.69 eV off for electrons, against 0.64, and 0.87 for holes, against 0.92. Without silica, both were about twice as far off as predicting no change. Against internal photoemission, the conduction edges of insulators other than silica lay 0.5 eV too low on silicon, on average, and 0.5 eV too high on germanium. Barriers for holes were 0.7 eV too high on average, and Al₂O₃'s and HfO₂'s on silicon 0.9 to 2.3 eV too high. Nine of the alloy channels weren't compared, SiGe among them. The channel's gap, which the barrier for electrons subtracts, is unchecked, as are the density, the permittivity and the bonds.", "properties": {}}, "caveats": ["The potential feels no long-range field, and it sets where the ions near the interface end up, and so the interface's dipole. Melting eight pairs again in r²SCAN moved their mean barriers by up to 0.7 eV, and the standard errors leave that out.", "A stack has a gap if r²SCAN gives it over 0.3 eV at its one k-point. The others are averaged in, and the mean is unsound if they are the majority.", "By our own rule, a cell is partly crystallised if its cations' strongest Bragg peak is over half a perfect crystal's. Glassy ones have 0.15 to 0.4 of it, and some lie between.", "The hybrid's gaps of these glasses can miss those of real films by about 2 eV either way. Silica's is 9.9 eV against a measured 8.9 (Afanas'ev and Stesmans, 2000)."], "this_stack": {"electron_barrier_ev": 2.942, "hole_barrier_ev": 2.318, "r2scan_gap_at_one_k_point_ev": 0.209}, "mean_of_all_stacks": {"electron_barrier_ev": 2.788, "hole_barrier_ev": 2.473, "percent_with_a_gap": 80.0}, "partly_crystallised": false, "strongest_bragg_peak_of_the_cations": 0.216, "mean_atom_of_the_channel_faces": {"bonds_to_insulator_anions": 2.062, "bonds_to_insulator_cations": 0.0, "bonds_along_the_face": 0.125, "share_with_under_four_bonds": 0.062}, "largest_force_left_ev_angstrom": 0.101, "quench_ps": 13.8, "structure_from_learned_potential": {"lattice_angstrom": [[11.361, 0.0, 0.0], [0.0, 11.361, 0.0], [0.0, 0.0, 31.029]], "sites_fractional": [["Ge", 0.9779, 0.0056, 0.4533], ["Ge", 0.214, 0.2095, 0.4657], ["Ge", 0.0064, 0.5094, 0.4554], ["Ge", 0.2175, 0.7202, 0.4726], ["Ge", 0.5086, 0.9956, 0.4618], ["Ge", 0.8431, 0.2974, 0.4938], ["Ge", 0.5141, 0.5109, 0.4454], ["Ge", 0.7388, 0.7148, 0.4491], ["Ge", 0.1286, 0.3672, 0.4158], ["Ge", 0.3699, 0.1153, 0.4169], ["Ge", 0.1186, 0.8632, 0.4149], ["Ge", 0.3591, 0.6321, 0.4125], ["Ge", 0.6425, 0.3513, 0.4153], ["Ge", 0.8447, 0.1517, 0.4166], ["Ge", 0.6267, 0.8743, 0.4114], ["Ge", 0.8748, 0.6074, 0.4042], ["Ge", 0.995, 0.2481, 0.3689], ["Ge", 0.2438, 0.9937, 0.3687], ["Ge", 0.9978, 0.7479, 0.3652], ["Ge", 0.2483, 0.4968, 0.3672], ["Ge", 0.4969, 0.2483, 0.3691], ["Ge", 0.7506, 0.0035, 0.367], ["Ge", 0.4949, 0.7493, 0.367], ["Ge", 0.7396, 0.4854, 0.3641], ["Ge", 0.125, 0.125, 0.3204], ["Ge", 0.375, 0.375, 0.3204], ["Ge", 0.125, 0.625, 0.3204], ["Ge", 0.375, 0.875, 0.3204], ["Ge", 0.625, 0.125, 0.3204], ["Ge", 0.875, 0.375, 0.3204], ["Ge", 0.625, 0.625, 0.3204], ["Ge", 0.875, 0.875, 0.3204], ["Ge", 0.0, 0.0, 0.2746], ["Ge", 0.25, 0.25, 0.2746], ["Ge", 0.0, 0.5, 0.2746], ["Ge", 0.25, 0.75, 0.2746], ["Ge", 0.5, 0.0, 0.2746], ["Ge", 0.75, 0.25, 0.2746], ["Ge", 0.5, 0.5, 0.2746], ["Ge", 0.75, 0.75, 0.2746], ["Ge", 0.125, 0.375, 0.2288], ["Ge", 0.375, 0.125, 0.2288], ["Ge", 0.125, 0.875, 0.2288], ["Ge", 0.375, 0.625, 0.2288], ["Ge", 0.625, 0.375, 0.2288], ["Ge", 0.875, 0.125, 0.2288], ["Ge", 0.625, 0.875, 0.2288], ["Ge", 0.875, 0.625, 0.2288], ["Ge", 0.0, 0.25, 0.1831], ["Ge", 0.25, 0.0, 0.1831], ["Ge", 0.0, 0.75, 0.1831], ["Ge", 0.25, 0.5, 0.1831], ["Ge", 0.5, 0.25, 0.1831], ["Ge", 0.75, 0.0, 0.1831], ["Ge", 0.5, 0.75, 0.1831], ["Ge", 0.75, 0.5, 0.1831], ["Ge", 0.125, 0.125, 0.1373], ["Ge", 0.375, 0.375, 0.1373], ["Ge", 0.125, 0.625, 0.1373], ["Ge", 0.375, 0.875, 0.1373], ["Ge", 0.625, 0.125, 0.1373], ["Ge", 0.875, 0.375, 0.1373], ["Ge", 0.625, 0.625, 0.1373], ["Ge", 0.875, 0.875, 0.1373], ["Ge", 0.0066, 0.9974, 0.0921], ["Ge", 0.2532, 0.2452, 0.0903], ["Ge", 0.0064, 0.4976, 0.0915], ["Ge", 0.2578, 0.7409, 0.0922], ["Ge", 0.504, 0.0026, 0.0891], ["Ge", 0.7461, 0.2516, 0.0911], ["Ge", 0.5078, 0.4981, 0.0897], ["Ge", 0.7483, 0.7506, 0.0922], ["Ge", 0.1369, 0.3784, 0.0447], ["Ge", 0.3835, 0.1312, 0.0412], ["Ge", 0.129, 0.8607, 0.0495], ["Ge", 0.3879, 0.6275, 0.0432], ["Ge", 0.616, 0.3616, 0.0407], ["Ge", 0.8834, 0.1307, 0.0495], ["Ge", 0.6354, 0.8775, 0.0439], ["Ge", 0.875, 0.6237, 0.0502], ["Ge", 0.983, 0.2758, 0.0026], ["Ge", 0.2663, 0.9724, 0.0061], ["Ge", 0.9887, 0.7515, 0.0028], ["Ge", 0.2942, 0.4722, 0.0008], ["Ge", 0.4341, 0.3019, 0.9881], ["Ge", 0.7931, 0.9835, 0.0036], ["Ge", 0.491, 0.7773, 0.9959], ["Ge", 0.7697, 0.4848, 0.0051], ["Lu", 0.6527, 0.6358, 0.9054], ["O", 0.4508, 0.9024, 0.5033], ["O", 0.4321, 0.5161, 0.623], ["O", 0.6646, 0.7949, 0.8657], ["O", 0.4498, 0.3307, 0.5659], ["Lu", 0.1013, 0.1136, 0.8235], ["O", 0.2193, 0.2163, 0.5238], ["O", 0.1677, 0.7547, 0.5956], ["O", 0.4735, 0.0023, 0.8966], ["O", 0.6097, 0.0947, 0.4865], ["O", 0.6751, 0.8753, 0.5657], ["Lu", 0.7158, 0.0975, 0.8054], ["Lu", 0.6389, 0.539, 0.7263], ["O", 0.0353, 0.78, 0.86], ["O", 0.5294, 0.383, 0.7201], ["O", 0.6563, 0.5058, 0.6573], ["O", 0.8757, 0.5851, 0.6783], ["O", 0.0586, 0.0548, 0.887], ["Lu", 0.3106, 0.8563, 0.5548], ["O", 0.742, 0.0527, 0.9573], ["Lu", 0.4046, 0.1089, 0.8446], ["O", 0.3075, 0.4107, 0.7895], ["O", 0.9071, 0.8819, 0.9847], ["O", 0.9739, 0.7597, 0.7694], ["O", 0.8976, 0.4023, 0.9853], ["O", 0.7986, 0.7225, 0.5033], ["O", 0.6371, 0.2274, 0.6481], ["Lu", 0.8859, 0.2929, 0.7766], ["O", 0.1067, 0.2141, 0.6059], ["O", 0.3238, 0.6735, 0.511], ["Lu", 0.2387, 0.0618, 0.6473], ["Si", 0.0485, 0.2637, 0.6516], ["O", 0.815, 0.1316, 0.7443], ["O", 0.4448, 0.7399, 0.5754], ["Lu", 0.2627, 0.7864, 0.6874], ["O", 0.9512, 0.84, 0.5955], ["O", 0.8894, 0.2055, 0.5413], ["O", 0.0067, 0.2149, 0.9514], ["O", 0.6924, 0.2993, 0.8096], ["O", 0.0856, 0.2717, 0.784], ["O", 0.6005, 0.9655, 0.6606], ["Lu", 0.2371, 0.2736, 0.7427], ["O", 0.3513, 0.5474, 0.8714], ["O", 0.2272, 0.4708, 0.5707], ["O", 0.5337, 0.8663, 0.7368], ["Lu", 0.573, 0.7592, 0.5272], ["Lu", 0.5583, 0.2779, 0.5153], ["O", 0.1179, 0.8948, 0.6605], ["Lu", 0.7795, 0.8565, 0.6282], ["O", 0.0314, 0.6973, 0.9523], ["O", 0.4743, 0.2813, 0.8527], ["O", 0.9206, 0.4439, 0.4985], ["Lu", 0.6584, 0.9548, 0.9049], ["O", 0.9661, 0.6136, 0.5609], ["Lu", 0.4053, 0.5323, 0.5523], ["O", 0.5403, 0.7607, 0.9421], ["O", 0.544, 0.5254, 0.7875], ["Lu", 0.517, 0.0918, 0.6163], ["O", 0.1585, 0.8345, 0.5085], ["O", 0.0787, 0.4631, 0.8823], ["Lu", 0.6414, 0.302, 0.8859], ["O", 0.2288, 0.7978, 0.9067], ["Lu", 0.8802, 0.1308, 0.8963], ["O", 0.9297, 0.469, 0.8052], ["Lu", 0.3551, 0.3723, 0.8961], ["O", 0.0796, 0.633, 0.4805], ["O", 0.7827, 0.9182, 0.7968], ["Lu", 0.1841, 0.6201, 0.8953], ["O", 0.6193, 0.4839, 0.8723], ["O", 0.7386, 0.6654, 0.7795], ["O", 0.3097, 0.2538, 0.9545], ["O", 0.9085, 0.1578, 0.8278], ["O", 0.0802, 0.4092, 0.6523], ["Lu", 0.9156, 0.9343, 0.7484], ["O", 0.2439, 0.2138, 0.867], ["Lu", 0.735, 0.5016, 0.8177], ["Lu", 0.7463, 0.03, 0.5407], ["O", 0.6097, 0.6318, 0.4676], ["O", 0.1319, 0.9792, 0.5839], ["O", 0.8223, 0.6089, 0.872], ["Lu", 0.0556, 0.1136, 0.5457], ["Si", 0.7881, 0.5481, 0.6404], ["O", 0.4468, 0.7638, 0.8238], ["Lu", 0.9097, 0.4769, 0.9116], ["O", 0.8574, 0.9239, 0.8928], ["O", 0.6573, 0.7483, 0.6776], ["Lu", 0.6139, 0.8155, 0.7974], ["O", 0.8487, 0.9364, 0.6853], ["Lu", 0.7753, 0.1071, 0.6774], ["O", 0.5431, 0.0128, 0.8047], ["Lu", 0.1037, 0.5714, 0.6024], ["Si", 0.1629, 0.4824, 0.6907], ["Lu", 0.8569, 0.7845, 0.8426], ["O", 0.2848, 0.9589, 0.8299], ["O", 0.2603, 0.502, 0.9471], ["O", 0.3791, 0.8814, 0.9846], ["O", 0.8265, 0.3211, 0.8972], ["Lu", 0.5529, 0.6526, 0.6228], ["O", 0.281, 0.4059, 0.695], ["Si", 0.5544, 0.8459, 0.6861], ["Lu", 0.9201, 0.5874, 0.7455], ["O", 0.3172, 0.9759, 0.6989], ["Lu", 0.1714, 0.1584, 0.9272], ["O", 0.3634, 0.9945, 0.5989], ["O", 0.9263, 0.9693, 0.5086], ["O", 0.6252, 0.1603, 0.5649], ["O", 0.0894, 0.1081, 0.4748], ["Lu", 0.1391, 0.8078, 0.8018], ["O", 0.7991, 0.0565, 0.6069], ["O", 0.2774, 0.7817, 0.7538], ["O", 0.1833, 0.6262, 0.8205], ["O", 0.0768, 0.9813, 0.7779], ["O", 0.1748, 0.6118, 0.6693], ["Lu", 0.4921, 0.3419, 0.785], ["O", 0.1265, 0.1972, 0.6883], ["O", 0.9083, 0.2389, 0.6537], ["Lu", 0.1164, 0.4504, 0.8135], ["O", 0.696, 0.1153, 0.8741], ["O", 0.0885, 0.4865, 0.7355], ["O", 0.7611, 0.6617, 0.6088], ["Lu", 0.3867, 0.8466, 0.8811], ["Lu", 0.4873, 0.3625, 0.656], ["O", 0.8261, 0.4453, 0.606], ["O", 0.5996, 0.5861, 0.555], ["O", 0.1771, 0.9989, 0.9612], ["Lu", 0.7887, 0.5487, 0.5466], ["Lu", 0.3768, 0.9578, 0.7633], ["O", 0.3628, 0.1626, 0.7736], ["O", 0.4596, 0.4369, 0.4915], ["Lu", 0.2767, 0.2979, 0.5828], ["O", 0.7825, 0.4441, 0.7461], ["O", 0.3707, 0.2097, 0.6391], ["Lu", 0.9805, 0.7719, 0.5272], ["Si", 0.0842, 0.8655, 0.6112], ["O", 0.724, 0.3605, 0.5284], ["O", 0.7518, 0.5576, 0.9559], ["Lu", 0.369, 0.5986, 0.8065], ["Lu", 0.0502, 0.8793, 0.9159], ["O", 0.516, 0.3374, 0.9404], ["Lu", 0.7704, 0.2615, 0.5974], ["O", 0.4416, 0.7749, 0.6658]]}, "structure_after_r2scan": {"lattice_angstrom": [[11.361, 0.0, 0.0], [0.0, 11.361, 0.0], [0.0, 0.0, 31.029]], "sites_fractional": [["Ge", 0.9849, 0.0056, 0.4526], ["Ge", 0.2156, 0.2135, 0.4641], ["Ge", 0.0076, 0.5102, 0.4528], ["Ge", 0.2232, 0.7173, 0.4716], ["Ge", 0.5098, 0.9977, 0.4607], ["Ge", 0.8367, 0.3022, 0.4915], ["Ge", 0.5167, 0.5141, 0.4457], ["Ge", 0.7426, 0.7154, 0.4482], ["Ge", 0.1322, 0.3699, 0.4153], ["Ge", 0.3706, 0.1157, 0.417], ["Ge", 0.1199, 0.8644, 0.4124], ["Ge", 0.3636, 0.6328, 0.4098], ["Ge", 0.641, 0.3568, 0.4127], ["Ge", 0.8532, 0.1517, 0.4165], ["Ge", 0.63, 0.8757, 0.4124], ["Ge", 0.8762, 0.6094, 0.403], ["Ge", 0.9982, 0.2514, 0.3685], ["Ge", 0.2448, 0.9954, 0.3678], ["Ge", 0.9987, 0.7485, 0.364], ["Ge", 0.2498, 0.4976, 0.3661], ["Ge", 0.4967, 0.2473, 0.3685], ["Ge", 0.7502, 0.0057, 0.3672], ["Ge", 0.4994, 0.7523, 0.3664], ["Ge", 0.7416, 0.4876, 0.3631], ["Ge", 0.125, 0.125, 0.3204], ["Ge", 0.375, 0.375, 0.3204], ["Ge", 0.125, 0.625, 0.3204], ["Ge", 0.375, 0.875, 0.3204], ["Ge", 0.625, 0.125, 0.3204], ["Ge", 0.875, 0.375, 0.3204], ["Ge", 0.625, 0.625, 0.3204], ["Ge", 0.875, 0.875, 0.3204], ["Ge", 0.0, 0.0, 0.2746], ["Ge", 0.25, 0.25, 0.2746], ["Ge", 0.0, 0.5, 0.2746], ["Ge", 0.25, 0.75, 0.2746], ["Ge", 0.5, 0.0, 0.2746], ["Ge", 0.75, 0.25, 0.2746], ["Ge", 0.5, 0.5, 0.2746], ["Ge", 0.75, 0.75, 0.2746], ["Ge", 0.125, 0.375, 0.2288], ["Ge", 0.375, 0.125, 0.2288], ["Ge", 0.125, 0.875, 0.2288], ["Ge", 0.375, 0.625, 0.2288], ["Ge", 0.625, 0.375, 0.2288], ["Ge", 0.875, 0.125, 0.2288], ["Ge", 0.625, 0.875, 0.2288], ["Ge", 0.875, 0.625, 0.2288], ["Ge", 0.0, 0.25, 0.1831], ["Ge", 0.25, 0.0, 0.1831], ["Ge", 0.0, 0.75, 0.1831], ["Ge", 0.25, 0.5, 0.1831], ["Ge", 0.5, 0.25, 0.1831], ["Ge", 0.75, 0.0, 0.1831], ["Ge", 0.5, 0.75, 0.1831], ["Ge", 0.75, 0.5, 0.1831], ["Ge", 0.125, 0.125, 0.1373], ["Ge", 0.375, 0.375, 0.1373], ["Ge", 0.125, 0.625, 0.1373], ["Ge", 0.375, 0.875, 0.1373], ["Ge", 0.625, 0.125, 0.1373], ["Ge", 0.875, 0.375, 0.1373], ["Ge", 0.625, 0.625, 0.1373], ["Ge", 0.875, 0.875, 0.1373], ["Ge", 0.0054, 0.9972, 0.0926], ["Ge", 0.252, 0.2455, 0.0905], ["Ge", 0.0049, 0.497, 0.0922], ["Ge", 0.2568, 0.742, 0.0925], ["Ge", 0.5026, 0.0035, 0.0896], ["Ge", 0.7447, 0.2509, 0.0911], ["Ge", 0.5064, 0.4986, 0.0903], ["Ge", 0.7478, 0.751, 0.0931], ["Ge", 0.1331, 0.3774, 0.0448], ["Ge", 0.3781, 0.1274, 0.0412], ["Ge", 0.1247, 0.8594, 0.0498], ["Ge", 0.3878, 0.6287, 0.0439], ["Ge", 0.6139, 0.3628, 0.0416], ["Ge", 0.8801, 0.1283, 0.0497], ["Ge", 0.6356, 0.8802, 0.0455], ["Ge", 0.8735, 0.6235, 0.0512], ["Ge", 0.977, 0.275, 0.0036], ["Ge", 0.2619, 0.9682, 0.0063], ["Ge", 0.9848, 0.7503, 0.0032], ["Ge", 0.2903, 0.4742, 0.0029], ["Ge", 0.4233, 0.298, 0.9895], ["Ge", 0.7907, 0.9821, 0.0034], ["Ge", 0.4927, 0.7817, 0.9982], ["Ge", 0.7666, 0.486, 0.0066], ["Lu", 0.6468, 0.6339, 0.9067], ["O", 0.4484, 0.9074, 0.5018], ["O", 0.4328, 0.5203, 0.6218], ["O", 0.6502, 0.7903, 0.8651], ["O", 0.4443, 0.333, 0.5633], ["Lu", 0.09, 0.1096, 0.8243], ["O", 0.2169, 0.2244, 0.5218], ["O", 0.167, 0.7591, 0.5924], ["O", 0.4616, 0.9964, 0.8957], ["O", 0.6092, 0.0997, 0.4842], ["O", 0.6778, 0.8769, 0.5624], ["Lu", 0.7033, 0.0928, 0.807], ["Lu", 0.6317, 0.5306, 0.7287], ["O", 0.0265, 0.7782, 0.86], ["O", 0.5226, 0.3769, 0.7209], ["O", 0.6522, 0.5151, 0.6589], ["O", 0.8766, 0.5843, 0.6783], ["O", 0.0482, 0.0524, 0.8883], ["Lu", 0.3111, 0.8645, 0.5544], ["O", 0.7368, 0.0503, 0.9574], ["Lu", 0.3935, 0.1082, 0.8455], ["O", 0.2976, 0.4075, 0.7903], ["O", 0.9042, 0.8805, 0.9847], ["O", 0.9624, 0.7568, 0.7692], ["O", 0.8916, 0.4008, 0.9864], ["O", 0.8056, 0.7217, 0.5011], ["O", 0.6338, 0.2363, 0.6457], ["Lu", 0.8758, 0.2876, 0.7782], ["O", 0.0983, 0.2202, 0.6032], ["O", 0.3322, 0.6676, 0.5069], ["Lu", 0.2372, 0.0677, 0.6478], ["Si", 0.0438, 0.268, 0.6501], ["O", 0.8034, 0.1288, 0.7448], ["O", 0.4432, 0.7454, 0.5733], ["Lu", 0.2595, 0.7916, 0.6858], ["O", 0.9516, 0.8413, 0.5935], ["O", 0.8854, 0.2076, 0.5359], ["O", 0.9962, 0.2121, 0.9526], ["O", 0.6819, 0.2957, 0.8107], ["O", 0.0753, 0.2689, 0.7845], ["O", 0.5933, 0.9816, 0.6612], ["Lu", 0.2282, 0.2776, 0.744], ["O", 0.3438, 0.5455, 0.8739], ["O", 0.2267, 0.4772, 0.5695], ["O", 0.5281, 0.8678, 0.7352], ["Lu", 0.5714, 0.7629, 0.5255], ["Lu", 0.5554, 0.278, 0.5146], ["O", 0.1187, 0.9021, 0.6571], ["Lu", 0.7808, 0.8608, 0.6266], ["O", 0.028, 0.6951, 0.9529], ["O", 0.4639, 0.2798, 0.8541], ["O", 0.9182, 0.4422, 0.4942], ["Lu", 0.6457, 0.9456, 0.9073], ["O", 0.9683, 0.6127, 0.5585], ["Lu", 0.4068, 0.5338, 0.5517], ["O", 0.553, 0.7689, 0.946], ["O", 0.535, 0.5157, 0.7897], ["Lu", 0.5131, 0.1017, 0.6151], ["O", 0.1653, 0.8338, 0.5048], ["O", 0.0715, 0.4606, 0.8846], ["Lu", 0.6309, 0.2966, 0.888], ["O", 0.2215, 0.7968, 0.9063], ["Lu", 0.8684, 0.125, 0.8978], ["O", 0.9207, 0.4657, 0.8062], ["Lu", 0.344, 0.3687, 0.8975], ["O", 0.0813, 0.6342, 0.4769], ["O", 0.7707, 0.914, 0.7969], ["Lu", 0.1763, 0.6187, 0.8978], ["O", 0.6107, 0.4798, 0.8751], ["O", 0.7261, 0.6583, 0.7787], ["O", 0.2937, 0.2576, 0.9575], ["O", 0.8973, 0.1525, 0.8288], ["O", 0.0775, 0.4128, 0.6508], ["Lu", 0.9036, 0.9318, 0.7486], ["O", 0.2341, 0.2132, 0.8687], ["Lu", 0.7246, 0.4969, 0.8198], ["Lu", 0.7471, 0.0333, 0.5394], ["O", 0.6106, 0.6355, 0.4654], ["O", 0.1305, 0.981, 0.5789], ["O", 0.8131, 0.6059, 0.8728], ["Lu", 0.0554, 0.1204, 0.5439], ["Si", 0.7852, 0.5509, 0.6414], ["O", 0.434, 0.7614, 0.819], ["Lu", 0.9005, 0.4718, 0.9127], ["O", 0.8457, 0.9177, 0.8936], ["O", 0.656, 0.7664, 0.6723], ["Lu", 0.6053, 0.8095, 0.7961], ["O", 0.8468, 0.9428, 0.6835], ["Lu", 0.7674, 0.1098, 0.6781], ["O", 0.5303, 0.0122, 0.8043], ["Lu", 0.103, 0.5751, 0.6022], ["Si", 0.1578, 0.4856, 0.6905], ["Lu", 0.8475, 0.7826, 0.8439], ["O", 0.2726, 0.9585, 0.8288], ["O", 0.2565, 0.5064, 0.9498], ["O", 0.376, 0.878, 0.9857], ["O", 0.8167, 0.3169, 0.8981], ["Lu", 0.5512, 0.6597, 0.6225], ["O", 0.2768, 0.4097, 0.6945], ["Si", 0.5497, 0.857, 0.6842], ["Lu", 0.9125, 0.5829, 0.7465], ["O", 0.3174, 0.9805, 0.697], ["Lu", 0.1611, 0.1551, 0.9288], ["O", 0.3602, 0.0044, 0.5965], ["O", 0.9309, 0.9694, 0.5061], ["O", 0.6245, 0.1636, 0.563], ["O", 0.0923, 0.1116, 0.4722], ["Lu", 0.1282, 0.804, 0.8008], ["O", 0.7986, 0.0608, 0.6045], ["O", 0.2644, 0.7901, 0.7514], ["O", 0.1757, 0.6227, 0.8211], ["O", 0.0627, 0.9789, 0.7783], ["O", 0.1708, 0.6155, 0.6689], ["Lu", 0.4843, 0.3334, 0.786], ["O", 0.124, 0.2012, 0.6858], ["O", 0.904, 0.2414, 0.6526], ["Lu", 0.1059, 0.4471, 0.8162], ["O", 0.6838, 0.1092, 0.8755], ["O", 0.0823, 0.485, 0.7349], ["O", 0.7625, 0.6635, 0.6086], ["Lu", 0.3722, 0.8463, 0.8758], ["Lu", 0.4808, 0.3671, 0.6569], ["O", 0.8194, 0.4474, 0.606], ["O", 0.5998, 0.5922, 0.5536], ["O", 0.1715, 0.9941, 0.9616], ["Lu", 0.7884, 0.5527, 0.5472], ["Lu", 0.3696, 0.9591, 0.7629], ["O", 0.3516, 0.1626, 0.7741], ["O", 0.4605, 0.4389, 0.4901], ["Lu", 0.272, 0.3043, 0.5824], ["O", 0.7764, 0.4377, 0.7457], ["O", 0.367, 0.2167, 0.6379], ["Lu", 0.9858, 0.7717, 0.5264], ["Si", 0.0845, 0.8704, 0.6084], ["O", 0.721, 0.3662, 0.5251], ["O", 0.7477, 0.5558, 0.9571], ["Lu", 0.3618, 0.5893, 0.809], ["Lu", 0.0418, 0.8763, 0.9164], ["O", 0.506, 0.3269, 0.9419], ["Lu", 0.769, 0.2633, 0.5975], ["O", 0.4384, 0.7848, 0.6628]]}, "definitions": "The barrier for holes is the channel's valence edge less the insulator's, and that for electrons is the insulator's conduction edge less the channel's. By our own rule, the glass's valence edge passes over one filled level for every 20 anions, which in oxides usually puts it 0.2 to 0.7 eV under the highest, and with nitrogen can put it further. Its conduction edge passes over up to as many empty levels that are spread over fewer than ten atoms.", "run_times": ["r²SCAN and HSE06 on the channel's crystal in our DFT code (8 atoms): 44 s on 16 vCPUs (Intel Xeon).", "melt, quench and vibrations of the glass with PET-MAD, 6 runs (102 atoms): 2,100 to 2,197 s each on 4 vCPUs (AMD EPYC).", "r²SCAN relaxation of the glass in our DFT code, 6 runs (102 atoms): 210 to 1,377 s each on 16 vCPUs (AMD EPYC, Intel Xeon).", "levels of the glass in our DFT code, once with HSE06 and twice with dielectric-dependent PBE0, 6 runs (102 atoms): 785 to 1,165 s each on 16 vCPUs (AMD EPYC, Intel Xeon).", "melt and quench of the insulator on the channel with PET-MAD, 10 runs (229 atoms): 571 to 1,456 s each on 16 vCPUs (AMD EPYC, Intel Xeon).", "r²SCAN relaxation of the stack in our DFT code, 10 runs (229 atoms): 419 to 1,132 s each on 16 vCPUs (Intel Xeon)."]}